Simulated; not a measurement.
{"material": "amorphous SiO₂/largely crystalline HfO₂ with an oxide layer of 50% B and 50% Bi", "family": "dipole layers between amorphous silica and largely crystalline hafnia", "design": {"dopant": "Bi", "codopant": "B", "share": 50}, "added_cations_1e14_per_cm2": {"B": 3.63, "Bi": 3.63}, "method": "Learned potentials made this structure. NEP89 quenched the two films, and PET-MAD relaxed them, and then, with every mass set to 25 u, melted the middle of the stack at 5000 K, held it at 3200 K for 4.5 ps, cooled it to 1400 K in 9 ps and then to 100 K, and relaxed it. r²SCAN at 500 eV (PAW, Γ point, dipole correction) then relaxed it for up to 12 steps, towards 0.12 eV/Å. Atoms tagged 0 stayed where the potentials put them, and those tagged 2 moved as one body. The undoped stacks' and crystalline oxides' values were calculated beforehand in the DFT code, with the same PAW files. A threshold shift is the vacuum step of a blank, which is the same stack with a layer of HfO₂, less this stack's.", "check_against_measurements": "This method missed its check: for six elements, differences between mean shifts were 0.32 V off, where 0.25 was allowed and predicting no change gives 0.44. That supports a large change's direction, and not its size. The other quantities are unchecked. No measured shift was compared for B. No measured shift was compared for Bi.", "limits": "There is no silicon channel, gate metal or fixed charge, and the layer was put at the interface by hand. The potentials have no explicit long-range electrostatics. PET-MAD's energies favour large dipoles more than r²SCAN's do, so it probably exaggerates differences between layers. The slab's free faces can set its gap. The melt's height is fixed by an assumed volume for each oxide, which the added thickness mostly repeats.", "note": "This is one small glass. Its step scatters from glass to glass by 0.6 to 1.2 V, depending on the layer, so only the mean of many is a prediction. A state's shares are as the DFT code divides it among the atoms, and another division would give other shares.", "zero_of_the_shifts": "The blank only adds HfO₂ to HfO₂, which should shift nothing, yet its vacuum step lies 0.26 ± 0.05 V from that of the stack with no layer, for an unknown cause. So the zero of these shifts is unsure by about that much, and those from the blank were mostly more negative than the measured ones.", "threshold_shift_of_all_cells_V": {"mean": -0.601, "standard_error": 0.066, "cells": 128, "mean_from_the_stack_with_no_layer": -0.336}, "r2SCAN": {"vacuum_step_hafnia_less_silica_eV": -0.609, "slab_gap_eV": 4.125, "highest_filled_state_shares": {"O": 0.89, "Si": 0.0, "Hf": 0.03, "B": 0.01, "Bi": 0.08}, "lowest_empty_state_shares": {"O": 0.48, "Si": 0.02, "Hf": 0.08, "B": 0.02, "Bi": 0.39}, "threshold_shift_V": -0.275, "largest_force_left_eV_per_angstrom": 0.491, "dopants": {"B": {"effective_coordination_number": 2.74, "oxygen_bond_angstrom": 1.344, "share_of_its_oxygens_on_Si": 0.3, "share_of_its_oxygens_on_Hf": 0.2}, "Bi": {"effective_coordination_number": 3.57, "oxygen_bond_angstrom": 2.18, "share_of_its_oxygens_on_Si": 0.07, "share_of_its_oxygens_on_Hf": 0.57}}, "Si_O_Si_bridges": 45, "oxygens_on_one_Si": 5, "O_O_bonds": 0}, "structure_from_the_learned_potentials": {"cell_angstrom": [10.5, 10.5, 29.0], "elements": "O Si O O O O Si O O O Si O O Si O O Si Si Si O O Si O O O Si Si O Si O O O Si O O Si Si O O Si O Si O Si O O O O Si Si O O Si O O Si O O Si O O O O O O O Si O O O Si O O O Hf O O O O O Hf O O Hf O O Hf O O O Hf O O O Hf O O O Hf O Hf O O O O O O O O O O O Hf O O Hf Hf Hf O O Hf O O Hf Hf Hf Hf Hf Hf Hf O O O Hf Hf Hf O O O O O O Hf O B O O O O O Bi O O B Bi B B O Bi O O O Bi O", "tags": "01001000101100110111010010110011010010011000100000010010000101110110111111221222111211221221211221211122211212222211212222212122211111112111121211111111111111111111", "positions_angstrom": [[7.891, 5.193, 6.334], [9.22, 1.785, 10.523], [6.822, 0.282, 8.063], [1.609, 0.13, 8.014], [2.214, 1.125, 10.112], [0.536, 1.276, 5.892], [8.693, 3.921, 6.998], [8.406, 7.182, 8.035], [2.632, 9.023, 10.526], [0.491, 7.145, 7.927], [9.683, 4.539, 9.952], [7.776, 1.626, 9.868], [2.058, 3.404, 5.384], [9.74, 7.282, 8.974], [9.487, 6.152, 10.143], [6.82, 8.732, 10.009], [4.563, 2.6, 8.272], [2.019, 8.213, 11.805], [1.445, 5.072, 11.666], [4.819, 9.813, 14.575], [5.439, 8.671, 7.767], [9.75, 9.35, 11.335], [3.94, 5.146, 5.245], [1.858, 6.798, 5.654], [6.147, 5.833, 8.144], [4.308, 0.776, 5.944], [4.095, 4.069, 10.844], [0.571, 8.899, 12.162], [6.03, 9.64, 8.917], [7.02, 7.79, 5.861], [5.702, 8.969, 12.343], [3.789, 0.239, 12.137], [7.302, 1.797, 8.33], [9.848, 8.699, 9.826], [4.41, 7.724, 5.499], [0.564, 7.515, 6.331], [6.943, 8.307, 11.58], [9.622, 7.086, 5.703], [4.414, 2.258, 5.195], [3.351, 0.001, 10.556], [9.625, 0.506, 11.426], [1.221, 1.483, 8.816], [6.127, 2.892, 8.37], [3.434, 6.524, 5.981], [8.093, 6.364, 17.901], [3.928, 3.719, 7.318], [5.436, 10.142, 5.586], [4.317, 1.161, 7.535], [8.194, 6.815, 6.454], [3.628, 3.622, 5.729], [8.135, 2.38, 7.046], [0.572, 4.869, 13.005], [0.884, 2.815, 6.313], [3.536, 6.479, 7.591], [10.218, 1.711, 9.257], [1.424, 10.497, 6.392], [8.848, 4.271, 8.558], [2.868, 0.084, 5.656], [5.616, 8.594, 6.15], [9.204, 3.354, 11.038], [0.703, 9.109, 6.073], [6.848, 6.72, 11.965], [0.794, 4.477, 10.258], [4.763, 10.353, 9.729], [10.112, 3.799, 6.224], [4.005, 2.853, 9.765], [4.685, 5.86, 8.512], [1.507, 2.741, 7.829], [1.803, 6.652, 11.472], [8.396, 8.842, 12.07], [4.347, 9.486, 13.048], [4.098, 5.432, 9.934], [4.802, 0.998, 18.194], [4.73, 9.013, 18.146], [10.075, 0.676, 22.276], [8.327, 10.06, 21.989], [8.32, 0.932, 18.246], [6.575, 9.738, 23.8], [8.326, 7.336, 21.797], [8.322, 2.086, 21.789], [10.089, 4.898, 18.184], [3.077, 3.481, 19.662], [9.993, 5.138, 16.122], [4.824, 8.59, 23.378], [9.944, 6.176, 19.963], [5.061, 3.647, 17.975], [1.323, 8.592, 23.381], [1.323, 4.813, 21.991], [6.537, 0.946, 20.107], [4.824, 10.061, 21.986], [8.324, 3.337, 23.375], [6.33, 10.44, 16.278], [8.325, 4.811, 21.989], [3.082, 6.239, 20.11], [8.313, 7.583, 19.656], [3.075, 2.045, 23.745], [3.079, 7.296, 23.754], [3.038, 8.747, 20.001], [6.574, 5.925, 22.28], [3.076, 0.959, 20.137], [10.106, 10.197, 18.438], [10.093, 0.952, 20.122], [4.822, 4.812, 21.99], [6.571, 7.297, 23.748], [6.573, 2.045, 23.743], [1.357, 8.959, 18.13], [4.881, 6.175, 18.24], [4.82, 7.337, 21.794], [1.315, 0.929, 18.194], [4.822, 2.086, 21.789], [10.07, 2.044, 23.748], [1.324, 10.062, 21.988], [3.074, 0.676, 22.274], [1.321, 7.339, 21.799], [6.59, 8.718, 19.847], [8.348, 2.354, 19.663], [8.326, 8.589, 23.38], [3.14, 5.013, 18.274], [3.073, 9.738, 23.801], [1.32, 2.089, 21.791], [4.823, 3.337, 23.375], [10.076, 9.736, 23.804], [10.071, 7.294, 23.757], [1.313, 7.546, 19.649], [10.074, 5.927, 22.283], [1.321, 2.338, 19.617], [1.322, 3.339, 23.377], [6.576, 0.674, 22.273], [3.073, 5.927, 22.282], [6.527, 10.208, 18.406], [10.024, 8.725, 19.863], [1.23, 3.587, 17.814], [6.573, 3.483, 20.022], [6.578, 4.912, 18.585], [4.786, 7.616, 19.676], [4.84, 2.349, 19.683], [6.573, 4.485, 23.803], [6.65, 6.197, 20.155], [8.306, 8.926, 17.956], [10.125, 3.471, 19.749], [1.35, 6.123, 18.211], [10.073, 4.484, 23.805], [3.038, 10.151, 18.555], [3.072, 4.485, 23.805], [5.886, 9.472, 15.426], [8.246, 3.804, 18.117], [3.175, 4.773, 16.291], [2.815, 4.201, 11.814], [6.752, 4.812, 13.454], [9.618, 1.886, 15.046], [5.255, 2.228, 16.02], [5.402, 3.912, 11.751], [3.247, 1.807, 16.013], [9.753, 0.795, 15.629], [1.865, 3.338, 15.701], [5.724, 3.922, 13.093], [7.3, 6.022, 13.052], [6.479, 8.228, 15.399], [9.366, 4.446, 14.237], [8.394, 6.379, 13.815], [5.169, 3.123, 13.999], [9.946, 10.192, 16.236], [8.411, 7.713, 16.1], [3.115, 8.403, 13.016]]}, "structure_after_r2SCAN": {"cell_angstrom": [10.5, 10.5, 29.0], "elements": "O Si O O O O Si O O O Si O O Si O O Si Si Si O O Si O O O Si Si O Si O O O Si O O Si Si O O Si O Si O Si O O O O Si Si O O Si O O Si O O Si O O O O O O O Si O O O Si O O O Hf O O O O O Hf O O Hf O O Hf O O O Hf O O O Hf O O O Hf O Hf O O O O O O O O O O O Hf O O Hf Hf Hf O O Hf O O Hf Hf Hf Hf Hf Hf Hf O O O Hf Hf Hf O O O O O O Hf O B O O O O O Bi O O B Bi B B O Bi O O O Bi O", "tags": "01001000101100110111010010110011010010011000100000010010000101110110111111221222111211221221211221211122211212222211212222212122211111112111121211111111111111111111", "positions_angstrom": [[7.891, 5.193, 6.334], [9.233, 1.785, 10.505], [6.822, 0.282, 8.063], [1.609, 0.13, 8.014], [2.212, 1.164, 10.103], [0.536, 1.276, 5.892], [8.693, 3.921, 6.998], [8.406, 7.182, 8.035], [2.596, 9.071, 10.484], [0.491, 7.145, 7.927], [9.702, 4.545, 9.92], [7.778, 1.645, 9.868], [2.058, 3.404, 5.384], [9.74, 7.282, 8.974], [9.499, 6.153, 10.144], [6.872, 8.747, 9.967], [4.563, 2.6, 8.272], [2.013, 8.242, 11.759], [1.44, 5.127, 11.498], [4.904, 9.884, 14.449], [5.439, 8.671, 7.767], [9.736, 9.351, 11.322], [3.94, 5.146, 5.245], [1.858, 6.798, 5.654], [6.16, 5.822, 8.201], [4.308, 0.776, 5.944], [4.058, 4.122, 10.764], [0.554, 8.893, 12.154], [6.03, 9.64, 8.917], [7.02, 7.79, 5.861], [5.659, 9.022, 12.194], [3.758, 0.287, 12.099], [7.302, 1.797, 8.33], [9.835, 8.703, 9.817], [4.41, 7.724, 5.499], [0.564, 7.515, 6.331], [6.931, 8.321, 11.538], [9.622, 7.086, 5.703], [4.414, 2.258, 5.195], [3.342, 0.029, 10.526], [9.616, 0.502, 11.414], [1.221, 1.483, 8.816], [6.127, 2.892, 8.37], [3.434, 6.524, 5.981], [8.575, 6.759, 17.117], [3.928, 3.719, 7.318], [5.436, 10.142, 5.586], [4.317, 1.161, 7.535], [8.194, 6.815, 6.454], [3.628, 3.622, 5.729], [8.135, 2.38, 7.046], [0.466, 4.942, 12.738], [0.884, 2.815, 6.313], [3.536, 6.479, 7.591], [10.205, 1.674, 9.224], [1.424, 10.497, 6.392], [8.848, 4.271, 8.558], [2.868, 0.084, 5.656], [5.616, 8.594, 6.15], [9.26, 3.354, 11.008], [0.703, 9.109, 6.073], [6.801, 6.748, 11.92], [0.829, 4.502, 10.089], [4.759, 10.355, 9.715], [10.112, 3.799, 6.224], [4.002, 2.854, 9.759], [4.687, 5.882, 8.503], [1.507, 2.741, 7.829], [1.822, 6.7, 11.347], [8.382, 8.848, 12.072], [4.341, 9.523, 12.977], [3.98, 5.469, 9.862], [5.424, 1.384, 17.49], [5.246, 9.414, 17.392], [10.577, 1.102, 21.511], [8.829, 10.486, 21.224], [8.825, 1.337, 17.46], [7.077, 10.164, 23.036], [8.828, 7.762, 21.032], [8.824, 2.512, 21.024], [10.649, 5.266, 17.514], [3.623, 3.895, 18.939], [10.545, 5.398, 15.489], [5.326, 9.016, 22.613], [10.431, 6.577, 19.227], [5.6, 3.994, 17.172], [1.826, 9.018, 22.616], [1.825, 5.239, 21.226], [7.091, 1.362, 19.373], [5.326, 10.486, 21.221], [8.826, 3.763, 22.61], [6.831, 10.655, 15.589], [8.827, 5.237, 21.224], [3.572, 6.674, 19.355], [8.823, 7.964, 18.906], [3.577, 2.471, 22.98], [3.581, 7.722, 22.989], [3.54, 9.186, 19.196], [7.076, 6.351, 21.515], [3.588, 1.369, 19.333], [10.601, 10.583, 17.706], [10.566, 1.355, 19.368], [5.324, 5.238, 21.225], [7.073, 7.723, 22.984], [7.075, 2.471, 22.978], [1.86, 9.374, 17.354], [5.372, 6.547, 17.514], [5.322, 7.763, 21.029], [1.751, 1.333, 17.453], [5.324, 2.512, 21.024], [10.573, 2.47, 22.983], [1.826, 10.487, 21.223], [3.576, 1.102, 21.509], [1.823, 7.765, 21.034], [7.095, 9.108, 19.126], [8.846, 2.75, 18.904], [8.828, 9.015, 22.615], [3.59, 5.423, 17.535], [3.575, 10.164, 23.036], [1.823, 2.514, 21.026], [5.325, 3.763, 22.61], [10.578, 10.162, 23.04], [10.574, 7.72, 22.992], [1.83, 7.993, 18.894], [10.576, 6.353, 21.518], [1.844, 2.741, 18.86], [1.824, 3.765, 22.612], [7.078, 1.1, 21.508], [3.575, 6.353, 21.517], [7.092, 10.569, 17.712], [10.536, 9.127, 19.124], [1.801, 4.007, 17.132], [7.068, 3.91, 19.263], [7.078, 5.318, 17.808], [5.274, 8.022, 18.909], [5.36, 2.772, 18.953], [7.075, 4.911, 23.038], [7.173, 6.592, 19.384], [8.821, 9.303, 17.237], [10.63, 3.86, 19.036], [1.837, 6.558, 17.477], [10.575, 4.91, 23.04], [3.53, 10.585, 17.724], [3.574, 4.911, 23.04], [6.171, 9.622, 15.014], [8.76, 4.191, 17.364], [3.669, 5.225, 15.579], [2.788, 4.239, 11.75], [6.554, 4.937, 13.49], [10.614, 2.162, 14.202], [5.699, 2.473, 15.519], [5.445, 4.151, 11.566], [3.702, 2.03, 15.747], [10.538, 1.08, 14.831], [2.559, 3.657, 14.921], [5.523, 4.185, 12.938], [7.222, 6.058, 13.027], [6.759, 8.387, 14.904], [9.461, 4.403, 14.077], [8.371, 6.344, 13.71], [4.716, 3.439, 13.707], [10.488, 10.501, 15.488], [8.8, 8.063, 15.337], [3.109, 8.436, 12.962]]}, "run_times": ["melt and quench of 2 cells with the learned potential PET-MAD, 64 runs (164 atoms): 2,165 to 8,249 s each on 4 vCPUs (AMD EPYC, Intel Xeon).", "r²SCAN relaxation, 128 runs (164 atoms): 113 to 926 s each on 16 vCPUs (AMD EPYC, Intel Xeon).", "HSE06 single point, 4 runs (164 atoms): 850 to 1,168 s each on 16 vCPUs (Intel Xeon)."]}